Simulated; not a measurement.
{"formula": "Ca3Mg2Zn", "space_group": "P4/mmm", "property": "relaxed structure and formation energy", "method": {"name": "r²SCAN", "program": "dft", "known_error": "On alloys and other crystals with few anions or none in our tests, it missed measured formation enthalpies by 0.05 eV per atom and volumes by 1.5% on average. Its competing phases and elements may have used any of our builds. Put on one zero, their energies agreed within 0.13 meV per atom in nine of ten, but about one magnetic run in fifty ended in another state."}, "notes": ["A learned potential took the relaxation's first steps, and DFT finished it. No distortion of lower symmetry was looked for, except any that an order of spins or orbitals brings, so the crystal may be unstable against one.", "The hull is built from a list of measured and predicted phases of these elements, in the same method. Most of those were relaxed by a learned potential and then loosely by DFT, which in a few left the potential's cell as it was.", "The states at the Fermi level are averaged over about 0.1 eV.", "A label such as Ca1 counts that element's sites, in the structure's order.", "The formation energy is relative to fcc Ca, hcp Mg and hcp Zn.", "Our list of phases has no other structure of this formula, so none was compared."], "structure": {"cell": {"a": 3.764, "c": 12.228}, "sites": [["Ca", "1a", 0, 0, 0], ["Ca", "2g", 0, 0, 0.3563], ["Mg", "2h", 0.5, 0.5, 0.1767], ["Zn", "1d", 0.5, 0.5, 0.5]], "relaxed_in": "r²SCAN", "before_relaxation": {"source": "a calculated one from the Alexandria database", "space_group": "P4/mmm", "cell": {"a": 3.716, "c": 12.577}, "sites": [["Ca", "1a", 0, 0, 0], ["Ca", "2g", 0, 0, 0.3561], ["Mg", "2h", 0.5, 0.5, 0.1759], ["Zn", "1d", 0.5, 0.5, 0.5]]}}, "values": {"formation_energy_eV_per_atom": -0.127, "energy_above_hull_meV_per_atom": 24, "cohesive_energy_eV_per_atom": 1.98, "band_gap_eV": 0.0, "states_at_fermi_level_per_eV_per_atom": 0.72, "unenhanced_sommerfeld_coefficient_mJ_per_K2_per_mol_of_atoms": 1.7, "density_g_per_cm3": 2.24, "volume_Å3_per_atom": 28.88, "magnetic_order": "none", "dimensions_of_bonding": 3, "is_polar": false, "nearest_neighbours_Å": {"Ca–Zn": 3.19, "Ca–Mg": 3.43}, "neighbours": {"Ca1": "8 Mg at 3.43 Å and 4 Ca at 3.76 Å [cuboctahedron]", "Ca2": "4 Zn at 3.19 Å, 4 Mg at 3.45 Å and 5 Ca (1 at 3.52 and 4 at 3.76 Å)", "Mg": "8 Ca (4 at 3.43 and 4 at 3.45 Å)", "Zn": "8 Ca at 3.19 Å [cube]"}, "shortest_distances_of_other_pairs_Å": {"Mg–Mg": 3.76, "Zn–Zn": 3.76, "Mg–Zn": 3.95}, "lowest_mixture_of_other_formulas": [{"formula": "CaMg2", "space_group": "P6_3/mmc", "share_of_atoms": 0.5, "formation_energy_eV_per_atom": -0.131, "structure_is_from": "the Materials Project"}, {"formula": "Ca2Zn", "space_group": "I4/mmm", "share_of_atoms": 0.5, "formation_energy_eV_per_atom": -0.171, "structure_is_by_analogy": true}], "energy_above_that_mixture_meV_per_atom": 24}, "notes_on_the_results": {"notes": ["The relaxed crystal is itself among the listed phases, one from Alexandria.", "No lower state came from starting with parallel or opposed spins. The first, coarse run had moments, which died in the relaxation."]}, "run_times": {"relaxation_and_ground_state": ["The learned potential PET-MAD, first guess at the structure, which DFT may not use (6 atoms): 14 s on 4 vCPUs (AMD EPYC).", "r²SCAN single point, 11 runs: from 7 s (6 atoms, 196 k-points, light settings) to 18 s (6 atoms, 196 k-points, spin-polarised, light settings) on 4 vCPUs (AMD EPYC), summing to 2.3 min.", "r²SCAN single point (12 atoms, 128 k-points, spin-polarised, light settings): 7 s on 16 vCPUs (AMD EPYC).", "r²SCAN relaxation, 2 runs (6 atoms, 200 k-points, spin-polarised, 5 steps): 10 to 11 s each on 16 vCPUs (AMD EPYC).", "r²SCAN single point with band energies (6 atoms, 256 k-points, bands at 141 k-points): 15 s on 4 vCPUs (AMD EPYC).", "Together these used 19 vCPU-minutes."]}}